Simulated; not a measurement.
{"formula": "Dy2Te4O11", "space_group": "C2/c", "property": "orbital make-up of the electronic states", "method": {"name": "r²SCAN, with Löwdin's projections of the states", "program": "our DFT code", "known_error": "In our tests on 61 crystals, our DFT code and VASP agreed within 0.05 eV on a centre and 1 point on a share nine times in ten, but another choice of orbitals often changes a share by 10 to 60% of itself, and typically moves a centre by 0.1 eV, or by 0.3 for an early metal's d and 0.7 for a metal's p."}, "notes": ["Our DFT code projects the states on free atoms' orbitals, made orthogonal by Löwdin's method, and our own script averages over energy, so counts and shares are approximate.", "A shell's centre is the mean energy of the middle 80% of its filled states, over all its element's atoms, and its marks are the means around their 10% and 90% points. Its count includes its share of the bonds, so a formally empty shell has one too.", "What a shell has below the lowest energy that is counted, as in the 2s bands of N, O and F, is left out, so its count can be short.", "Energies are from the valence-band top, and states are counted down to −12 eV, or −17 for Te 5s. A shell may have gaps between its marks, so its centre is a mean and needn't be a level. Weight in a distant band can pull a mark far out, and the centre too.", "The shares of the highest filled and the lowest empty state are means over any states that are degenerate with them. Those within 0.3 eV can differ, since a flatter band nearby can outweigh that state.", "The rest of the states lies in shells that aren't named, such as most elements' outer s, or in no orbital, as between the atoms. Most metals' empty p shells aren't projected on, so their neighbours' counts and shares take in part of that weight.", "The d shell of Dy is wide enough to take in part of the neighbours' states, so its weight in the filled states can be too high.", "These states are calculated without spin–orbit coupling, which would split Te 5p.", "The remaining notes are on the crystal's structure and ground state.", "Dy is calculated as trivalent, with its 4f electrons held in the core, so their moment and levels are left out. Its PAW file is pslibrary's, regenerated with an added f projector that was set by agreement with VASP.", "The gap in r²SCAN is usually too narrow, but the 4f levels that are left out, above all Pr's and Tb's, can really lie inside a wide gap, and make the real one narrower still.", "The ground state's values with spin–orbit coupling are our DFT code's without it, plus the changes that VASP finds in r²SCAN, since our DFT code can't add it with our PAW files that hold 4f electrons in the core."], "values": {"filled_shells": {"Dy 5d": {"electrons_per_atom": 1.2, "centre_eV": -3.36, "lower_mark_eV": -6.1, "upper_mark_eV": -1.4}, "Te 5s": {"electrons_per_atom": 1.3, "centre_eV": -8.08, "lower_mark_eV": -10.5, "upper_mark_eV": -0.7}, "Te 5p": {"electrons_per_atom": 1.9, "centre_eV": -4.3, "lower_mark_eV": -6.2, "upper_mark_eV": -1.3}, "O 2p": {"electrons_per_atom": 5.0, "centre_eV": -2.63, "lower_mark_eV": -5.8, "upper_mark_eV": -0.8}}, "shares_within_0.3_eV_of_the_valence_band_top_percent": {"O 2p": 71, "Te 5s": 14, "Te 5p": 11, "Dy 5d": 2, "the rest": 3}, "shares_within_0.3_eV_of_the_conduction_band_bottom_percent": {"Te 5p": 51, "O 2p": 21, "Dy 5d": 8, "Te 5s": 4, "the rest": 16}, "shares_of_the_highest_filled_state_percent": {"O 2p": 74, "Te 5s": 14, "Te 5p": 10, "the rest": 2}, "shares_of_the_lowest_empty_state_percent": {"Te 5p": 49, "O 2p": 21, "Dy 5d": 9, "Te 5s": 7, "the rest": 15}}, "structure": {"cell": {"a": 12.385, "b": 5.123, "c": 16.126, "beta": 105.69}, "sites": [["Dy", "8f", 0.1184, 0.2481, 0.0364], ["Te", "8f", 0.121, 0.2208, 0.6983], ["Te", "8f", 0.1288, 0.2191, 0.3745], ["O", "4e", 0, 0.6516, 0.25], ["O", "8f", 0.0238, 0.082, 0.5955], ["O", "8f", 0.0704, 0.39, 0.4555], ["O", "8f", 0.1466, 0.4439, 0.1669], ["O", "8f", 0.208, 0.0454, 0.9465], ["O", "8f", 0.2465, 0.0636, 0.6259]], "relaxed_in": "r²SCAN", "starting_structure": "a measured one from the Crystallography Open Database"}, "ground_state": {"method": "r²SCAN", "program": "our DFT code", "energy_above_hull_meV_per_atom": 0, "magnetic_order_without_4f_moments": "none"}, "run_times": {"this_property": ["Our DFT code, r²SCAN single point with density of states (34 atoms, 6×6×6 k-mesh, 12×12×12 k-mesh for the density of states): 5.5 min on 16 vCPUs (AMD EPYC)."]}}